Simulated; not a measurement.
{"material": "RhBe", "structure_type": "space group Pm-3m", "space_group": "Pm-3m (221)", "method": "Plane-wave PAW DFT, on a perfect, fully ordered crystal. r²SCAN, PBEsol and RPBE each relaxed it at 0 K within its space group, and searched its primitive cell for a lower electronic or magnetic state. Each keeps its own lattice. The main method is r²SCAN, whose lattice and moments any further method takes, with no such search. Spin–orbit coupling is left out unless it's named. The linearised Boltzmann equation was solved with harmonic phonons and their couplings from density-functional perturbation theory. It leaves out thermal expansion, anharmonicity, defects, and scattering by other electrons or by spins. A mean resistivity is that of the mean conductivity. A mean free path is the Fermi surface's ρλ over the resistivity, unless it's weighted by the current.", "lab_check": "This method missed its lab check. At room temperature the main method differed from the measured phonon-limited resistivities of 10 compounds by a factor of 1.6 on average (7 too low). Studies of one compound can differ by 70%. It differed from 16 less certain values, most of which include defects' resistance, by a factor of 1.9 on average (15 too low).", "conventional_cell_by_method": {"r²SCAN": {"a_A": 2.7649}, "PBEsol": {"a_A": 2.7529}, "RPBE": {"a_A": 2.7981}}, "primitive_cell_in_r²SCAN": {"vectors_A": [[2.7649, 0.0, 0.0], [0.0, 2.7649, 0.0], [0.0, 0.0, 2.7649]], "fractional_sites": [["Rh", 0.0, 0.0, 0.0], ["Be", 0.5, 0.5, 0.5]]}, "by_method": {"r²SCAN": {"resistivity_uohm_cm": {"295 K": 5.98, "373 K": 7.8, "673 K": 13.9}, "at_295_K": {"mean_free_path_nm": 9.16, "current_weighted_mean_free_path_nm": 9.91}, "on_the_0_K_Fermi_surface": {"electron_phonon_coupling": 0.364, "transport_coupling": 0.475, "log_mean_phonon_meV": 22.3, "squared_plasma_energy_eV2": 77.6}}, "PBEsol": {"resistivity_uohm_cm": {"295 K": 5.94, "373 K": 7.72, "673 K": 13.8}, "at_295_K": {"mean_free_path_nm": 8.8, "current_weighted_mean_free_path_nm": 9.55}, "on_the_0_K_Fermi_surface": {"electron_phonon_coupling": 0.36, "transport_coupling": 0.481, "log_mean_phonon_meV": 22.5, "squared_plasma_energy_eV2": 76.0}}, "RPBE": {"resistivity_uohm_cm": {"295 K": 6.61, "373 K": 8.55, "673 K": 15.1}, "at_295_K": {"mean_free_path_nm": 8.34, "current_weighted_mean_free_path_nm": 9.08}, "on_the_0_K_Fermi_surface": {"electron_phonon_coupling": 0.357, "transport_coupling": 0.474, "log_mean_phonon_meV": 21.3, "squared_plasma_energy_eV2": 69.8}}, "r²SCAN with spin–orbit coupling": {"resistivity_uohm_cm": {"295 K": 6.49, "373 K": 8.38, "673 K": 14.6}, "at_295_K": {"mean_free_path_nm": 8.37, "current_weighted_mean_free_path_nm": 9.14}, "on_the_0_K_Fermi_surface": {"electron_phonon_coupling": 0.401, "transport_coupling": 0.547, "log_mean_phonon_meV": 22.4, "squared_plasma_energy_eV2": 76.4}}}, "mean_resistivity_at_295_K": {"range_across_methods_as_percent_of_their_mean": 11.0, "over_copper's_in_the_same_functional": {"r²SCAN": 3.61, "PBEsol": 3.66, "RPBE": 3.54, "r²SCAN with spin–orbit coupling": 3.92}}, "convergence_in_r²SCAN_at_295_K": {"meshes": {"electrons": [20, 20, 20], "phonons": [5, 5, 5], "scattering": [20, 20, 20]}, "compared_with": {"electrons": [35, 35, 35], "phonons": [7, 7, 7], "scattering": [28, 28, 28]}, "largest_change_of_the_resistivity_along_an_axis_percent": 0.3}, "run_times": ["r²SCAN relaxation of the crystal, with a search for lower electronic states, in the DFT code (2 atoms): 21 s on 32 vCPUs (AMD EPYC 9755).", "PBEsol relaxation of the crystal, with a search for lower electronic states, in the DFT code (2 atoms): 12 s on 32 vCPUs (AMD EPYC).", "RPBE relaxation of the crystal, with a search for lower electronic states, in the DFT code (2 atoms): 20 s on 32 vCPUs (AMD EPYC 9755).", "r²SCAN phonons and phonon-limited resistivity, in the DFT code, 2 runs (2 atoms): 108 to 197 s each on 32 vCPUs (Intel Xeon).", "PBEsol phonons and phonon-limited resistivity, in the DFT code, 2 runs (2 atoms): 62 to 74 s each on 32 vCPUs (AMD EPYC).", "RPBE phonons and phonon-limited resistivity, in the DFT code, 2 runs (2 atoms): 77 to 246 s each on 32 vCPUs (AMD EPYC 9755, Intel Xeon).", "r²SCAN with spin–orbit coupling phonons and phonon-limited resistivity, in the DFT code, 2 runs (2 atoms): 286 to 592 s each on 32 vCPUs (AMD EPYC, Intel Xeon).", "r²SCAN phonons and phonon-limited resistivity, in the DFT code (2 atoms): 108 s on one H100."]}